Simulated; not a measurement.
{"material": "amorphous Ge₄₅Te₅₅", "family": "selector and phase-change alloys", "design": {"base": "Te", "second": "Ge", "second_percent": 45, "third": null, "third_percent": 0, "fourth": null, "fourth_percent": 0}, "nominal_atomic_percent": {"Ge": 45.0, "Te": 55.0}, "method": "One cell of this glass, which learned potentials quenched from the melt and DFT then relaxed. One cell's values scatter about the glass's. The melts were cooled under a load, which was chosen to bring six trial glasses near their measured densities. So fast a quench leaves more disorder than a real glass has, and the composition may really crystallise or unmix. VASP then calculated the cells in r²SCAN+rVV10 at one k-point, without spin. A cell counts as relaxed if no force is over 0.15 eV/Å. A learned potential proposes how the ions follow a strain or a field, and directions in which it slides are pinned. That can leave one cell's modulus a fifth too high. The moduli are Voigt's averages, an upper bound. Neighbours are counted within 0.4 Å of the sum of their covalent radii but not across four-membered rings, and their means are over the atoms. The mean bond length averages each kind of bond's median. The formation energy is from the elements' crystals and molecules, whose runs had their own cutoff and k-meshes, with no correction. The electrons' responses are plain r²SCAN's. The spectrum is of independent electrons on a finer mesh, with the empty bands raised by HSE06's shift. Tauc's line is fitted where α is 100,000 to 400,000 per cm. The index is at 1550 nm, from that spectrum alone. The index leaves out the defects' absorption, below the Tauc gap or under 0.25 eV in r²SCAN. A nearly gapless cell's index can be a fifth from the others'.", "check_against_measurements": {"summary": "Against measurements on chalcogenide films and glasses, this method's mean error, and its root-mean-square error in a change, were: density 3% low and 4% (32 cases, and 1 with no value); Young's modulus 14% low and 20% (32 cases); index 7% high and 11% (18 cases); dielectric constant κ 4% high and 24% (8 cases, and 2 with no value); Tauc gap 22% low and 29% (27 cases). Over amorphous materials of all sorts, they were 1% high and 2% for 50 bond lengths, and 1% high and 13% for 53 coordination numbers. Between like materials the Tauc gap did no better than predicting no change. There were too few cases to judge dielectric constant κ. No formation energy or thermal conductivity was compared.", "properties": {"density": {"bar": "met", "least_change_taken_as_resolved": "10%"}, "Young's modulus": {"bar": "missed, with an error in a change of 20%, against a bar of 13% and 44% for predicting no change", "least_change_taken_as_resolved": "22%"}, "refractive index": {"bar": "missed, with an error in a change of 11%, against a bar of 3.5% and 22% for predicting no change", "least_change_taken_as_resolved": "13%"}, "mean bond length": {"bar": "missed, with an error in a change of 2.7% among films, against a bar of 2% and 22% for predicting no change", "least_change_taken_as_resolved": "4%"}, "mean coordination number": {"bar": "missed, with an error in a change of 13% (15% among films), against a bar of 10% and 69% for predicting no change", "least_change_taken_as_resolved": "17%"}}, "failed": {"Tauc gap, between like materials": "an error in a change of 29%, against a bar of 9% and 24% for predicting no change"}}, "atoms_in_the_cell": {"Ge": 45, "Te": 55}, "density_g_per_cm3": 5.545, "youngs_modulus_gpa": 28.681, "mean_coordination": 2.9, "mean_bond_length_angstrom": 2.714, "formation_energy_ev_per_atom": 0.057, "bulk_modulus_gpa": 21.297, "shear_modulus_gpa": 11.243, "failures": [], "structure_from_the_learned_potential": {"cubic_cell_side_angstrom": 14.491, "positions_angstrom": {"Ge": [[1.749, 6.381, 0.3], [7.947, 3.472, 8.474], [7.662, 1.35, 1.546], [13.886, 12.436, 1.465], [1.618, 7.539, 7.682], [8.215, 5.681, 5.426], [13.867, 0.608, 6.646], [14.449, 12.534, 12.054], [11.971, 5.246, 13.09], [3.49, 10.867, 8.719], [10.992, 8.61, 2.58], [2.711, 14.032, 6.582], [4.963, 1.802, 3.823], [10.979, 12.222, 5.85], [11.132, 13.719, 3.551], [8.785, 3.128, 13.282], [5.482, 4.331, 11.694], [14.104, 3.577, 2.552], [12.077, 2.504, 1.545], [10.974, 8.205, 6.477], [3.762, 11.244, 12.677], [0.138, 6.322, 10.756], [5.413, 2.261, 6.296], [5.698, 14.177, 8.551], [3.249, 9.166, 4.639], [13.939, 13.55, 9.78], [7.942, 8.802, 1.281], [8.711, 10.581, 8.839], [13.909, 10.639, 5.059], [1.985, 3.56, 5.803], [5.413, 4.174, 1.041], [12.306, 0.699, 14.286], [1.573, 7.618, 3.519], [5.75, 0.218, 12.807], [7.772, 9.72, 5.057], [6.314, 12.176, 1.309], [1.77, 10.974, 1.229], [3.079, 4.791, 1.636], [2.125, 6.07, 12.323], [9.587, 5.733, 8.684], [11.551, 12.68, 9.913], [5.856, 12.966, 10.75], [11.867, 8.844, 10.43], [9.1, 10.978, 12.647], [12.235, 2.827, 10.577]], "Te": [[0.86, 8.818, 9.79], [8.321, 7.777, 7.302], [3.145, 8.488, 1.017], [1.703, 5.034, 8.204], [0.318, 14.457, 13.853], [13.386, 9.735, 2.469], [13.748, 14.102, 3.606], [6.491, 7.242, 2.912], [3.697, 1.483, 8.267], [11.277, 0.072, 7.151], [6.862, 2.161, 11.136], [1.188, 10.401, 13.017], [9.894, 4.929, 11.514], [2.531, 0.735, 4.232], [13.867, 3.567, 12.613], [14.396, 7.925, 5.72], [10.169, 8.107, 0.113], [4.024, 8.461, 7.078], [10.941, 0.971, 12.094], [4.785, 12.413, 6.754], [6.733, 14.289, 3.59], [9.996, 3.925, 6.642], [3.126, 13.12, 10.783], [6.882, 5.316, 13.711], [10.323, 1.768, 3.296], [9.191, 10.592, 2.881], [0.582, 12.593, 7.548], [11.738, 10.667, 8.216], [7.936, 13.834, 14.138], [5.357, 6.358, 10.07], [10.651, 4.546, 0.763], [5.929, 4.726, 7.058], [3.07, 3.621, 12.29], [14.481, 1.549, 9.397], [4.973, 1.674, 0.62], [1.96, 11.431, 4.384], [7.266, 4.405, 2.857], [14.0, 6.083, 1.656], [9.213, 8.696, 11.133], [3.226, 5.508, 4.168], [10.846, 6.553, 4.202], [13.087, 7.582, 12.786], [12.054, 6.68, 8.515], [8.893, 12.883, 10.384], [11.245, 12.987, 0.872], [5.474, 10.165, 3.547], [3.731, 12.821, 0.482], [8.297, 12.025, 6.363], [13.879, 3.685, 5.138], [5.936, 10.405, 9.895], [1.772, 2.531, 1.517], [12.104, 11.37, 12.244], [7.601, 0.983, 7.213], [6.6, 9.997, 13.914], [4.21, 7.66, 12.271]]}}, "structure_relaxed_by_dft": {"cubic_cell_side_angstrom": 14.55, "positions_angstrom": {"Ge": [[1.811, 6.328, 0.229], [7.905, 3.456, 8.472], [7.636, 1.333, 1.425], [13.903, 12.499, 1.687], [1.564, 7.586, 7.78], [8.278, 5.732, 5.454], [13.89, 0.695, 6.766], [14.504, 12.612, 12.25], [11.982, 5.281, 13.122], [3.536, 10.848, 8.669], [11.045, 8.562, 2.573], [2.671, 14.171, 6.652], [4.876, 1.858, 3.699], [11.04, 12.305, 5.941], [11.014, 13.897, 3.679], [8.855, 3.094, 13.415], [5.588, 4.278, 11.7], [14.133, 3.664, 2.626], [12.111, 2.561, 1.628], [11.169, 8.209, 6.456], [3.843, 11.374, 12.702], [0.096, 6.287, 10.814], [5.381, 2.339, 6.192], [5.788, 14.183, 8.431], [3.172, 9.191, 4.637], [14.142, 13.622, 9.918], [7.999, 8.866, 1.286], [8.826, 10.64, 8.88], [13.928, 10.579, 5.156], [2.015, 3.599, 5.904], [5.451, 4.187, 1.071], [12.366, 0.724, 14.436], [1.5, 7.645, 3.466], [5.747, 0.16, 12.77], [7.718, 9.776, 5.065], [6.4, 12.197, 1.263], [1.833, 10.98, 1.222], [3.099, 4.778, 1.664], [2.165, 6.015, 12.309], [9.491, 5.839, 8.773], [11.671, 12.739, 9.938], [5.936, 12.957, 10.657], [12.003, 8.882, 10.449], [9.197, 10.974, 12.795], [12.245, 2.785, 10.603]], "Te": [[0.851, 8.883, 9.89], [8.426, 7.914, 7.216], [3.166, 8.502, 0.97], [1.8, 5.085, 8.312], [0.336, 0.047, 13.973], [13.423, 9.781, 2.515], [13.675, 14.203, 3.791], [6.542, 7.237, 2.902], [3.82, 1.476, 8.298], [11.312, 0.115, 7.365], [6.962, 2.093, 11.124], [1.282, 10.487, 13.054], [9.907, 4.869, 11.574], [2.431, 0.767, 4.26], [13.909, 3.645, 12.555], [14.442, 7.857, 5.76], [10.221, 8.231, 0.02], [3.985, 8.473, 7.077], [11.036, 0.899, 12.211], [4.681, 12.476, 6.66], [6.661, 14.404, 3.55], [10.042, 3.986, 6.755], [3.182, 13.263, 10.83], [6.931, 5.299, 13.764], [10.324, 1.898, 3.383], [9.307, 10.586, 2.962], [0.525, 12.7, 7.574], [11.764, 10.708, 8.225], [7.929, 13.826, 14.137], [5.443, 6.336, 10.097], [10.65, 4.568, 0.735], [5.919, 4.782, 7.036], [3.164, 3.566, 12.268], [0.043, 1.581, 9.523], [5.017, 1.716, 0.468], [1.898, 11.483, 4.473], [7.284, 4.345, 2.931], [14.056, 6.072, 1.494], [9.289, 8.755, 11.218], [3.206, 5.585, 4.198], [10.987, 6.49, 4.22], [13.112, 7.618, 12.825], [12.057, 6.672, 8.594], [9.014, 12.96, 10.474], [11.274, 13.108, 0.999], [5.367, 10.08, 3.445], [3.799, 12.862, 0.513], [8.331, 12.056, 6.413], [13.97, 3.799, 5.233], [5.958, 10.405, 9.833], [1.688, 2.542, 1.572], [12.232, 11.382, 12.291], [7.584, 1.034, 7.064], [6.618, 10.029, 13.94], [4.273, 7.605, 12.308]]}}, "run_times": ["melt and quench on a learned NEP in LAMMPS, and an anneal on PET-MAD-S 1.6, 6 runs (100 atoms): 1,172 to 1,862 s each on 4 vCPUs (AMD EPYC).", "r²SCAN+rVV10 relaxation in VASP, 6 runs (100 atoms): 394 to 1,189 s each on 16 vCPUs (AMD EPYC, Intel Xeon).", "a step, with no result, 4 runs: 51 to 94 s each on 16 vCPUs (AMD EPYC, Intel Xeon).", "r²SCAN+rVV10 elastic constants in VASP, 6 runs (100 atoms): 526 to 1,320 s each on 16 vCPUs (AMD EPYC, Intel Xeon).", "HSE06 levels in VASP, 4 runs (100 atoms): 149 to 230 s each on 16 vCPUs (AMD EPYC, Intel Xeon).", "r²SCAN optical spectrum in VASP, 4 runs (100 atoms): 399 to 765 s each on 16 vCPUs (AMD EPYC, Intel Xeon)."]}